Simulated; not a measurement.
{"step": "CH2C* → CH2* + C*", "face": "C54-TiSi₂(131)", "about": "Part of a network of reactions for the thermal atomic layer deposition of TiSi2 on itself. The slab was cut from the crystal at rev-vdW-DF2's lattice (a = 4.805, b = 8.267, c = 8.541 Å), and is 7.5 Å thick, with its lowest 50% of atoms held and Si and Ti outermost. In rev-vdW-DF2 its surface energy is 10% above that of the lowest face that was tried, (111), at chemical potentials midway between those of the film's equilibria with its two neighbouring solids. In rev-vdW-DF2's tests of this slab with Cl, CO and an adatom, a finer k-mesh than the energies' moved an energy of adsorption by up to 0.01 eV (0.8%), a wider cell (where the site was the same) by 0.008 eV (0.5%), and more held layers by 0.01 eV (0.7%), where the percentages are of those energies' mean size. By rev-vdW-DF2's static energies this ending would take up more Si even at the film's Si-poor limit, so a lone fragment here binds to a face that would probably be partly covered. The film is taken to be this form of the crystal, though it may grow in another, or be amorphous.", "method": "Plane-wave PAW DFT in our DFT code. rev-vdW-DF2 made the structures and vibrations, from starts that learned potentials proposed, and r²SCAN+rVV10, optB88-vdW and RPBE are single points on those structures. optB88-vdW is close kin to rev-vdW-DF2, so their agreement shows little, and RPBE has no dispersion, so it binds large fragments too weakly. A star marks what is adsorbed. Each fragment is alone in its cell on a clean face, where a film that grows is crowded and rough. Energies are electronic, with no zero-point energy unless they say so. The slab is Ti24Si48, with its lowest 36 atoms held, in a cell of 1.11 nm² by 22.5 Å, with a dipole correction. Its k-mesh is 2×2 shifted for structures and 3×3 shifted for energies, which are extrapolated from a Gaussian smearing of 0.2 eV. Each energy had a search for lower electronic states. rev-vdW-DF2's also tested for a magnet, and the other methods have spin only where it found one. Wavenumbers are with the slab held still, so by the reduced mass the stretch of a bond to one of its atoms is too low, by up to about half where that atom is much the lighter. Reactants and products are each at their lowest found, and apart, from runs that aren't among those timed here. Atoms count as bonded within 1.22 times the sum of their covalent radii plus 0.1 Å, and hollows of different stacking aren't told apart.", "search": "The learned potential PET-MAD began 18 scans and 40 guesses with the bonds half made, and refined the lowest, which it also tried at 24 other places. Another learned potential climbed from 32 copies of the lowest tops. DFT tried 4 of the lowest paths, and a lower one may exist. Moves between sites and conformers are taken to be faster than the step. One calculator jumped between all these structures, which is the likely cause of any warning on its trajectory's energy.", "known_errors": ["Against 15 barriers of small molecules on Ru, Rh, Ir and NiAl, derived from measurements (three are those of functionals that match molecular beams, one of them RPBE), the mean absolute error was 0.41 eV (46% of the mean size) in rev-vdW-DF2, 0.50 (55%) in r²SCAN+rVV10, 0.35 (39%) in optB88-vdW and 0.16 (18%) in RPBE. On average rev-vdW-DF2 put the 7 from the gas 0.56 eV (77%) too low, the 5 splittings on the surface 0.29 eV (31%) too low and the 3 recombinations 0.28 eV (22%) too high. In rev-vdW-DF2, 29 differences between them of over 0.2 eV (0.87 on average) were 58% off, and 86% had the right sign. So rev-vdW-DF2 missed our pass mark (0.2 eV and 25%, with differences under 50% off and 85% right in sign). RPBE met it. Trends between faces are barely tested. No measured case had a halogen, a precursor or a large ligand, or was on Mo or a silicide.", "A random 162 steps were searched again on PET-MAD alone, about three times as hard and from another seed. In rev-vdW-DF2 its top was over 0.1 eV lower (about 14% of a typical barrier) in 24, and that much higher in 11. Only 10 of the lower ones were converged saddles that lead to the products, and those were at most 0.5 eV lower.", "As a test of the program alone, VASP made r²SCAN+rVV10 single points on the same structures for 1099 steps of smaller fragments without spin. Its barriers differed from our DFT code's by a mean 0.004 eV (0.6% of their mean size), and by at most 0.03."], "outcome": "The top is a saddle that was converged on DFT's forces, with a negative curvature along its mode. DFT relaxations from its two sides gave the structures before and after it. Those could stop at 0.05 eV/Å, so either may be a shelf and no true minimum.", "top_above_the_reactants_eV": {"rev-vdW-DF2": 1.65, "r²SCAN+rVV10": 1.71, "optB88-vdW": 1.63, "RPBE": 1.76, "range": "0.13 eV, 8% of their mean size (0.08 eV without RPBE)"}, "reaction_energy_eV": {"rev-vdW-DF2": 0.45, "r²SCAN+rVV10": 0.33, "optB88-vdW": 0.36, "RPBE": 0.62, "range": "0.29 eV, 66% of their mean size (0.12 eV without RPBE)", "signs": "agree"}, "rates": {"about": "By transition-state theory, at kT/h over the highest in free energy of the top and the two sides, with no tunnelling, diffusion or count of equivalent paths. Where two fragments meet, a constant is per site, and is to be multiplied by both coverages. The adsorbate's atoms vibrate harmonically on a rigid slab, with imaginary modes and those under 50 cm⁻¹ raised to that, which understates the entropy of what is loosely bound.", "°C": [200, 300, 400], "forward": {"rev-vdW-DF2_zero_point_change_to_the_top_eV": -0.09, "rev-vdW-DF2_prefactor_over_the_top_at_300_°C_per_s": "8.2e+12", "log10_rate_constant_per_s": {"rev-vdW-DF2": [-3.8, -0.8, 1.3], "r²SCAN+rVV10": [-4.4, -1.3, 0.9], "optB88-vdW": [-3.6, -0.6, 1.4], "RPBE": [-4.9, -1.7, 0.5], "range": [1.3, 1.1, 0.9], "range_without_RPBE": [0.8, 0.7, 0.5]}}, "backward": {"rev-vdW-DF2_zero_point_change_to_the_top_eV": 0.02, "rev-vdW-DF2_prefactor_over_the_top_at_300_°C_per_s": "5.4e+12", "log10_rate_constant_per_s": {"rev-vdW-DF2": [-0.3, 2.0, 3.6], "r²SCAN+rVV10": [-2.1, 0.5, 2.3], "optB88-vdW": [-1.0, 1.4, 3.1], "RPBE": [0.5, 2.6, 4.1], "range": [2.6, 2.1, 1.8], "range_without_RPBE": [1.8, 1.5, 1.3]}}}, "in_rev-vdW-DF2": {"apart": {"CH2C*": "C to 2 Si and 1 Ti; C to 1 Ti", "CH2*": "C to 1 Si and 2 Ti; H to 1 Ti", "C*": "C to 2 Si and 2 Ti"}, "along_the_path": {"before": {"eV_against_the_top_on_the_structures_mesh": -1.68, "parting_C1–C2_Å": 1.39, "bonded": "C to 2 Si and 1 Ti; C to 1 Ti"}, "top": {"eV_against_the_top_on_the_structures_mesh": 0.0, "parting_C1–C2_Å": 2.17, "bonded": "C to 2 Si and 1 Ti; C to 1 Si and 1 Ti"}, "after": {"eV_against_the_top_on_the_structures_mesh": -1.08, "parting_C1–C2_Å": 3.33, "bonded": "C to 2 Si and 2 Ti; C to 1 Si and 2 Ti"}}, "at_the_top": {"bonds_to_the_slab_Å": {"C1–Si(s)": [1.86, 1.88], "C1–Ti(s)": [1.97], "C2–Si(s)": [1.96], "C2–Ti(s)": [2.27]}, "own_bonds_Å": {"C2–H3": 1.1, "C2–H4": 1.11}, "bader_charge_e": -2.57, "bader_charges_e": {"C1": -1.77, "C2": -0.84, "H3": 0.06, "H4": -0.01}, "work_function_eV": {"clean": 4.38, "with_it": 4.25}, "d_band_centre_of_the_bonded_atoms_when_clean_eV": 1.23, "largest_move_of_a_slab_atom_Å": 0.3, "wavenumbers_cm-1": "321i 151 366 500 565 591 665 752 848 1341 2902 3008", "structure_Å": "C1 0.00 0.00 0.77; C2 0.99 1.86 1.29; H3 1.68 1.34 1.97; H4 0.20 2.35 1.90; Ti(s) 0.38 1.16 -0.78; Si(s) 1.03 -1.43 0.17; Si(s) -1.79 -0.10 0.21; Si(s) 1.93 2.99 -0.01"}}, "notes_on_the_results": {"doubts": ["C* moves an atom of the slab by 0.88 Å, so it doesn't simply lie on the face as that was cut."]}, "run_times": ["a search for a fragment's poses with the learned potential PET-MAD (76 atoms): 124 s on 16 vCPUs (AMD EPYC).", "a search for a step's saddles with the learned potential PET-MAD (76 atoms): 987 s on 16 vCPUs (Intel Xeon).", "rev-vdW-DF2 search for a saddle and its ends in our DFT code, with the learned potential PET-MAD choosing the steps, 2 runs (76 atoms): 445 to 542 s each on 16 vCPUs (AMD EPYC).", "rev-vdW-DF2 relaxation of a slab in our DFT code (72 atoms): 31 s on 16 vCPUs (AMD EPYC).", "rev-vdW-DF2 single point on a slab in our DFT code, with a search for lower electronic states, 3 runs (72 to 76 atoms): 17 to 269 s each on 16 vCPUs (AMD EPYC, Intel Xeon).", "r²SCAN+rVV10 single point on a slab in our DFT code, with a search for lower electronic states, 2 runs (72 to 76 atoms): 97 to 119 s each on 16 vCPUs (AMD EPYC).", "optB88-vdW single point on a slab in our DFT code, with a search for lower electronic states, 2 runs (72 to 76 atoms): 41 to 66 s each on 16 vCPUs (AMD EPYC).", "RPBE single point on a slab in our DFT code, with a search for lower electronic states, 2 runs (72 to 76 atoms): 26 to 38 s each on 16 vCPUs (AMD EPYC, Intel Xeon).", "searches for saddles and their ends with a learned potential, and not DFT (76 atoms): 17 s on one shared H100.", "rev-vdW-DF2 force constants of an adsorbate by finite differences in our DFT code (76 atoms): 701 s on 16 vCPUs (Intel Xeon)."]}